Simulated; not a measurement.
{"formula": "Zr5Sn4", "space_group": "P6_3/mcm", "property": "vacancy", "of": {"defect": "Zr vacancy", "site": ["Zr", "6g", 0.2796, 0, 0.25], "charge": 0}, "method": {"name": "r²SCAN supercell, relaxed in a fixed cell", "program": "dft", "known_error": "In 25 pure metals the vacancy's energy was 0.3 eV from the measured one on average and up to 1.1 eV off; no alloy or metallic compound was checked, and of magnetic compounds only two oxides, whose O vacancies were 0.3 and 0.9 eV too high."}, "notes": ["It is in a supercell of 54 atoms that repeats every 10.6 Å.", "In the compound the chemical potential of Zr is at most its element's, and wherever it is lower, the vacancy costs less by as much.", "An element's sites are numbered in the order in which the structure lists them.", "The values leave out spin–orbit coupling."], "caution": "The crystal's structure or ground state is in some doubt; see the notes after the results.", "structure": {"cell": {"a": 8.825, "c": 5.957}, "sites": [["Zr", "4d", "1/3", "2/3", 0], ["Zr", "6g", 0.2796, 0, 0.25], ["Sn", "2b", 0, 0, 0], ["Sn", "6g", 0.6126, 0, 0.25]], "relaxed_in": "r²SCAN", "starting_structure": "a calculated one from the Materials Project"}, "values": {"formation_energy_with_its_atom_put_in_its_element_eV": 2.41, "the_same_with_no_atom_moved_eV": 2.85, "element_as": "ω-Zr (space group P6/mmm, lower in r²SCAN than its usual form)", "change_of_net_moment_muB": 0.0}, "ground_state": {"method": "r²SCAN", "program": "dft", "energy_above_hull_meV_per_atom": 0, "magnetic_order": "none"}, "notes_on_the_results": {"notes": ["Of the sites that DFT relaxed, the cheapest is Zr2.", "Relaxing moves the nearest atoms: 7 Sn by between 0.31 Å inwards and 0.02 Å outwards.", "A learned potential (PET-OMat) gave DFT its first guesses, and found no other low minimum by pushing the atoms around this vacancy. From the undistorted crystal, DFT reached the same energy. Also relaxed: Zr1, 0.39 eV higher (its largest move is Zr's 0.09 Å). That comparison is only on the relaxation's coarser k-points.", "The remaining notes are on the crystal's structure and ground state.", "Learned potentials relaxed some other structures of this formula and put them higher, and DFT didn't calculate them, so one may still be lower."]}, "run_times": {"this_property": ["The learned potential PET-OMat, relaxations of a supercell with a vacancy (53 atoms, 2 defect positions): 36 s on 16 vCPUs (Intel Xeon).", "r²SCAN relaxation in a fixed cell, 4 runs (3×3×3 k-mesh): from 63 s to 1.7 min (both of those: 53 atoms, 5 steps) on 16 vCPUs (AMD EPYC), summing to 5.3 min.", "r²SCAN single point, 10 runs: from 21 s (18 atoms, 384 k-points) to 3.0 min (53 atoms, 128 k-points) on 16 vCPUs (AMD EPYC), summing to 18 min.", "r²SCAN single point (18 atoms, 81 k-points): 19 s on 4 vCPUs (AMD EPYC).", "Together these used 6.5 vCPU-hours.", "Its runs, timed or not, include those on the perfect crystal, but not any shared ones behind its element's energy."]}}